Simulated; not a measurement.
{"formula": "Ca2TiSiO6", "space_group": "Fm-3m", "property": "core-level binding energy in X-ray photoemission", "of": {"line": "Ca 2p3/2"}, "method": {"name": "HSE06 without the valence electrons' spin–orbit coupling, with a core electron taken out of one atom in a supercell of 80 atoms, and the valence electrons relaxed (ΔSCF)", "program": "dft", "known_error": "In our tests without moments, this calculation in HSE06 missed 25 measured lines of B to Ti by 0.45 eV on average, mostly on the low side."}, "notes": ["The hole leaves the supercell charged. The DFT code adds 0.48 eV for its periodic images, with the electrons' permittivity of 4.6 that it gives in r²SCAN.", "Counted from the valence band's top, an energy tells as much of that top as of the atom's charge, and a spectrum that is counted from the Fermi level would lie higher.", "The energies are the calculation's own, with no measured line to set their scale. In the supercell, the DFT code's search for a lower state of the electrons was off. Satellites, vibrations and surfaces are left out.", "The remaining notes are on the crystal's structure and ground state.", "The measured crystal that matches it was made under high pressure, and may be only metastable at normal pressure.", "The gap in r²SCAN is typically 20 to 30% too narrow, by our tests."], "values": {"binding_energy_from_the_valence_band_top_eV": 343.9, "counted_from": "the valence band's top"}, "structure": {"cell": {"a": 7.413}, "sites": [["Ca", "8c", 0.25, 0.25, 0.25], ["Ti", "4a", 0, 0, 0], ["Si", "4b", 0.5, 0.5, 0.5], ["O", "24e", 0.2605, 0, 0]], "relaxed_in": "r²SCAN", "starting_structure": "a measured one from the Crystallography Open Database"}, "ground_state": {"method": "r²SCAN", "program": "dft", "energy_above_hull_meV_per_atom": 82, "magnetic_order": "none"}, "notes_on_the_results": {"notes": ["The same calculation in plain r²SCAN gives 347.07 eV. Part of that difference is the core's own, and alike in all of the element's crystals."]}, "run_times": {"this_property": ["HSE06 single point (10 atoms, 4×4×4 k-mesh): 9 s on 16 vCPUs (AMD EPYC).", "r²SCAN DFPT permittivity and Born charges with their ground state (10 atoms, 6×6×6 k-mesh, further k-points of its own for the field's response): 12 s on 4 vCPUs (AMD EPYC).", "pydefect, image-charge correction: 2 s on 4 vCPUs (AMD EPYC).", "HSE06 ΔSCF core-level binding energy from a ground state and a spin-polarised core-hole run (80 atoms, 2×2×2 k-mesh): 17 min on 16 vCPUs (AMD EPYC).", "r²SCAN single point (10 atoms, 4×4×4 k-mesh): 4 s on 4 vCPUs (AMD EPYC).", "r²SCAN ΔSCF core-level binding energy from a ground state and a spin-polarised core-hole run (80 atoms, 2×2×2 k-mesh): 36 s on 16 vCPUs (AMD EPYC).", "Together these used 4.9 vCPU-hours."]}}